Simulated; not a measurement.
{"formula": "CuSO4·5H2O", "space_group": "P-1", "property": "magnetic order and moments", "units": {"net spin moment": "μB per formula unit", "spin moment of Cu": "μB"}, "notes": ["An atom's calculated moment is the spin within a sphere whose radius is about 0.4 of its shortest bond. That isn't what is measured: in an ionic crystal it leaves out part of the ion's spin, a tenth in one test. So no difference from a measured moment is worked out.", "The measured volume is a single paper's, mostly at room temperature, and other papers' can differ from it by 1 or 2%.", "A ground state's magnetic order is among collinear orders.", "A ground state's net spin moment is of the spins alone.", "A ground state's spin moment of Cu is of the spin within an atomic sphere.", "A hybrid's magnetic order is among a few collinear orders from r²SCAN's search.", "The starting structure is a calculated one from the Materials Project, with 42 atoms in the primitive cell.", "The ground states with a U are in r²SCAN+U+rVV10 (U = 3 eV on Cu).", "Each ground state has the lowest of a few collinear magnetic orders, which needn't be the real crystal's.", "A method without structure_from relaxed the crystal itself. Its time sums all of its runs on this crystal, with any search of magnetic orders. A method with structure_from starts from that ground state, whose runs its time leaves out, and so does one with relaxed_again_from, which then relaxes the crystal by its own method. Runs on elements and free atoms, which many crystals share, are mostly left out too. Machines differ, so like runs' times can differ severalfold. K-points are counted before symmetry."], "calculated": {"the local density approximation": [{"method": "LDA", "program": "our DFT code", "qualified_as": {"net spin moment": "in its own antiferromagnetic order"}, "values": {"magnetic order": "antiferromagnetic", "net spin moment": 0.0, "spin moment of Cu": 0.67}, "volume_above_measured_percent": -9.4, "vCPU_hours": 5.5, "longest_run": "Our DFT code, LDA single point with band energies (84 atoms, 72 k-points, bands at 102 k-points, spin-polarised): 7.4 min on 16 vCPUs (AMD EPYC)"}], "GGAs": [{"method": "AM05", "program": "VASP 6.6.1", "qualified_as": {"magnetic order": "undecided"}, "values": {"magnetic order": "ferrimagnetic", "net spin moment": 0.0, "spin moment of Cu": 0.67}, "volume_above_measured_percent": 3.6}, {"method": "BLYP", "program": "our DFT code", "qualified_as": {"magnetic order": "undecided"}, "values": {"magnetic order": "ferromagnetic", "net spin moment": 1.0, "spin moment of Cu": 0.68}, "volume_above_measured_percent": 10.9, "vCPU_hours": 4.6, "longest_run": "Our DFT code, BLYP single point with band energies (42 atoms, 108 k-points, bands at 209 k-points, spin-polarised): 3.3 min on 16 vCPUs (AMD EPYC)"}, {"method": "PBE", "program": "VASP 6.6.1", "qualified_as": {"magnetic order": "undecided"}, "values": {"magnetic order": "ferromagnetic", "net spin moment": 1.0, "spin moment of Cu": 0.69}, "volume_above_measured_percent": 5.8}, {"method": "PBE", "program": "our DFT code", "qualified_as": {"magnetic order": "undecided"}, "values": {"magnetic order": "ferromagnetic", "net spin moment": 1.0, "spin moment of Cu": 0.69}, "volume_above_measured_percent": 5.8, "vCPU_hours": 2.3, "longest_run": "Our DFT code, PBE relaxation (42 atoms, 120 k-points, spin-polarised, 2 steps): 58 s on 16 vCPUs (Intel Xeon)"}, {"method": "PBEsol", "program": "our DFT code", "qualified_as": {"magnetic order": "undecided"}, "values": {"magnetic order": "ferromagnetic", "net spin moment": 1.0, "spin moment of Cu": 0.68}, "volume_above_measured_percent": -1.8, "vCPU_hours": 3.0, "longest_run": "Our DFT code, PBEsol relaxation (84 atoms, 72 k-points, spin-polarised, 2 steps): 2.0 min on 16 vCPUs (Intel Xeon)"}, {"method": "PBEsol", "program": "VASP 6.6.1", "qualified_as": {"magnetic order": "undecided"}, "values": {"magnetic order": "ferromagnetic", "net spin moment": 1.0, "spin moment of Cu": 0.68}, "volume_above_measured_percent": -1.8}, {"method": "revPBE", "program": "our DFT code", "qualified_as": {"magnetic order": "undecided"}, "caution": "Some of these results are doubtful; see the notes after them.", "values": {"magnetic order": "ferromagnetic", "net spin moment": 1.0, "spin moment of Cu": 0.69}, "volume_above_measured_percent": 31.1, "vCPU_hours": 3.3, "longest_run": "Our DFT code, revPBE relaxation (42 atoms, 60 k-points, spin-polarised, 18 steps): 68 s on 16 vCPUs (AMD EPYC)", "notes_on_the_results": {"notes": ["Its relaxation moved far from the starting structure, so its bonding may differ from the real crystal's.", "Its layers, chains or molecules are all but unbound in this functional, so its volume probably depends on where the relaxation stopped."]}}, {"method": "RPBE", "program": "our DFT code", "qualified_as": {"magnetic order": "undecided"}, "caution": "Some of these results are doubtful; see the notes after them.", "values": {"magnetic order": "ferromagnetic", "net spin moment": 1.0, "spin moment of Cu": 0.69}, "volume_above_measured_percent": 29.3, "vCPU_hours": 3.4, "longest_run": "Our DFT code, RPBE relaxation (42 atoms, 96 k-points, spin-polarised, 2 steps): 70 s on 16 vCPUs (Intel Xeon)", "notes_on_the_results": {"notes": ["Its relaxation moved far from the starting structure, so its bonding may differ from the real crystal's.", "Its layers, chains or molecules are all but unbound in this functional, so its volume probably depends on where the relaxation stopped."]}}], "GGAs with dispersion forces": [{"method": "BEEF-vdW", "program": "VASP 6.6.1", "qualified_as": {"magnetic order": "undecided"}, "values": {"magnetic order": "ferromagnetic", "net spin moment": 1.0, "spin moment of Cu": 0.69}, "volume_above_measured_percent": 7.2}, {"method": "optB86b-vdW", "program": "VASP 6.6.1", "qualified_as": {"magnetic order": "undecided"}, "values": {"magnetic order": "ferromagnetic", "net spin moment": 1.0, "spin moment of Cu": 0.69}, "volume_above_measured_percent": -2.0}, {"method": "optB88-vdW", "program": "VASP 6.6.1", "qualified_as": {"magnetic order": "undecided"}, "values": {"magnetic order": "ferromagnetic", "net spin moment": 1.0, "spin moment of Cu": 0.69}, "volume_above_measured_percent": -1.6}, {"method": "PBE+D3", "program": "our DFT code", "qualified_as": {"magnetic order": "undecided"}, "values": {"magnetic order": "ferromagnetic", "net spin moment": 1.0, "spin moment of Cu": 0.69}, "volume_above_measured_percent": -0.9, "vCPU_hours": 1.8, "longest_run": "Our DFT code, PBE+D3 single point with band energies (42 atoms, 120 k-points, bands at 191 k-points, spin-polarised): 46 s on 16 vCPUs (AMD EPYC)"}, {"method": "rev-vdW-DF2", "program": "VASP 6.6.1", "qualified_as": {"magnetic order": "undecided"}, "values": {"magnetic order": "ferromagnetic", "net spin moment": 1.0, "spin moment of Cu": 0.69}, "volume_above_measured_percent": -1.2}, {"method": "revPBE+D3", "program": "our DFT code", "qualified_as": {"magnetic order": "undecided"}, "values": {"magnetic order": "ferromagnetic", "net spin moment": 1.0, "spin moment of Cu": 0.7}, "volume_above_measured_percent": -0.5, "vCPU_hours": 2.2, "longest_run": "Our DFT code, revPBE+D3 single point with band energies (42 atoms, 120 k-points, bands at 51 k-points, spin-polarised): 82 s on 16 vCPUs (Intel Xeon)"}, {"method": "rVV10", "program": "VASP 6.6.1", "qualified_as": {"magnetic order": "undecided"}, "values": {"magnetic order": "ferromagnetic", "net spin moment": 1.0, "spin moment of Cu": 0.7}, "volume_above_measured_percent": -1.2}, {"method": "vdW-DF-cx", "program": "VASP 6.6.1", "qualified_as": {"magnetic order": "undecided"}, "values": {"magnetic order": "ferromagnetic", "net spin moment": 1.0, "spin moment of Cu": 0.69}, "volume_above_measured_percent": -1.4}, {"method": "vdW-DF2", "program": "VASP 6.6.1", "qualified_as": {"magnetic order": "undecided"}, "values": {"magnetic order": "ferromagnetic", "net spin moment": 1.0, "spin moment of Cu": 0.69}, "volume_above_measured_percent": 5.0}, {"method": "vdW-DF3-opt2", "program": "VASP 6.6.1", "qualified_as": {"magnetic order": "undecided"}, "values": {"magnetic order": "ferromagnetic", "net spin moment": 1.0, "spin moment of Cu": 0.69}, "volume_above_measured_percent": -2.5}], "meta-GGAs": [{"method": "LAK", "program": "VASP 6.6.1", "qualified_as": {"magnetic order": "undecided"}, "values": {"magnetic order": "ferromagnetic", "net spin moment": 1.0, "spin moment of Cu": 0.8}, "volume_above_measured_percent": -2.7}, {"method": "MS2", "program": "VASP 6.6.1", "qualified_as": {"magnetic order": "undecided"}, "values": {"magnetic order": "ferromagnetic", "net spin moment": 1.0, "spin moment of Cu": 0.77}, "volume_above_measured_percent": 0.0}, {"method": "revTPSS", "program": "VASP 6.6.1", "qualified_as": {"magnetic order": "undecided"}, "values": {"magnetic order": "ferromagnetic", "net spin moment": 1.0, "spin moment of Cu": 0.72}, "volume_above_measured_percent": 3.4}, {"method": "r²SCAN", "program": "our DFT code", "qualified_as": {"magnetic order": "undecided"}, "values": {"magnetic order": "ferromagnetic", "net spin moment": 1.0, "spin moment of Cu": 0.77}, "volume_above_measured_percent": -2.5, "vCPU_hours": 2.1, "longest_run": "Our DFT code, r²SCAN single point with band energies (42 atoms, 120 k-points, bands at 107 k-points, spin-polarised): 51 s on 16 vCPUs (Intel Xeon)"}, {"method": "r²SCAN", "program": "VASP 6.6.1", "qualified_as": {"magnetic order": "undecided"}, "values": {"magnetic order": "ferromagnetic", "net spin moment": 1.0, "spin moment of Cu": 0.76}, "volume_above_measured_percent": -2.7}, {"method": "r²SCAN+D3", "program": "our DFT code", "qualified_as": {"magnetic order": "undecided"}, "values": {"magnetic order": "ferromagnetic", "net spin moment": 1.0, "spin moment of Cu": 0.77}, "volume_above_measured_percent": -4.7, "vCPU_hours": 2.2, "longest_run": "Our DFT code, r²SCAN+D3 relaxation (42 atoms, 120 k-points, spin-polarised, 2 steps): 1.8 min on 16 vCPUs (AMD EPYC)"}, {"method": "r²SCAN+D4", "program": "our DFT code", "qualified_as": {"magnetic order": "undecided"}, "values": {"magnetic order": "ferromagnetic", "net spin moment": 1.0, "spin moment of Cu": 0.77}, "volume_above_measured_percent": -4.4, "vCPU_hours": 2.3, "longest_run": "Our DFT code, r²SCAN+D4 single point with band energies (42 atoms, 120 k-points, bands at 74 k-points, spin-polarised): 70 s on 16 vCPUs (Intel Xeon)"}, {"method": "r²SCAN+rVV10", "program": "our DFT code", "qualified_as": {"magnetic order": "undecided"}, "values": {"magnetic order": "ferromagnetic", "net spin moment": 1.0, "spin moment of Cu": 0.77}, "volume_above_measured_percent": -5.3, "vCPU_hours": 2.4, "longest_run": "Our DFT code, r²SCAN+rVV10 relaxation (84 atoms, 60 k-points, spin-polarised, 2 steps): 51 s on 16 vCPUs (Intel Xeon)"}, {"method": "SCAN", "program": "VASP 6.6.1", "qualified_as": {"magnetic order": "undecided"}, "values": {"magnetic order": "ferromagnetic", "net spin moment": 1.0, "spin moment of Cu": 0.78}, "volume_above_measured_percent": -3.8}], "functionals with a Hubbard U": [{"method": "r²SCAN+U+rVV10", "program": "our DFT code", "qualified_as": {"magnetic order": "undecided"}, "values": {"magnetic order": "ferromagnetic", "net spin moment": 1.0, "spin moment of Cu": 0.8}, "volume_above_measured_percent": -5.4, "vCPU_hours": 3.3, "longest_run": "Our DFT code, r²SCAN+U+rVV10 relaxation (84 atoms, 60 k-points, spin-polarised, 2 steps): 59 s on 16 vCPUs (AMD EPYC)"}, {"method": "PBEsol with its own U and V", "program": "our DFT code", "structure_from": "r²SCAN+rVV10", "calculation": "linear response for U and V", "magnetic_order_of_its_ground_state": "ferromagnetic, undecided", "values": {"spin moment of Cu": 0.8}, "vCPU_hours": 4.0, "longest_run": "Our DFT code, PBEsol+U+V self-consistent Hubbard parameters by DFPT with ground states and bands (42 atoms, 4 k-points, 6-point q-mesh, spin-polarised): 7.6 min on 32 vCPUs (AMD EPYC)"}, {"method": "r²SCAN with its own U and V", "program": "our DFT code", "structure_from": "r²SCAN+rVV10", "calculation": "linear response for U and V in r²SCAN", "magnetic_order_of_its_ground_state": "ferromagnetic, undecided", "values": {"spin moment of Cu": 0.83}, "vCPU_hours": 59, "longest_run": "Our DFT code, r²SCAN+U+V self-consistent Hubbard parameters by finite-difference linear response in the cell and a supercell, with ground states and bands (336 atoms, 1 k-point, spin-polarised): 59 min on 60 vCPUs (AMD EPYC)"}], "hybrid functionals": [{"method": "B3LYP", "program": "our DFT code", "qualified_as": {"magnetic order": "undecided"}, "values": {"magnetic order": "ferromagnetic", "net spin moment": 1.0, "spin moment of Cu": 0.8}, "volume_above_measured_percent": 4.9, "vCPU_hours": 6.1, "longest_run": "Our DFT code, B3LYP single point (42 atoms, 18 k-points, spin-polarised): 5.2 min on 16 vCPUs (AMD EPYC)"}, {"method": "HSE06", "program": "our DFT code", "qualified_as": {"magnetic order": "undecided"}, "values": {"magnetic order": "ferromagnetic", "net spin moment": 1.0, "spin moment of Cu": 0.81}, "volume_above_measured_percent": 1.6, "vCPU_hours": 8.5, "longest_run": "Our DFT code, HSE06 single point (42 atoms, 18 k-points, spin-polarised): 8.7 min on 16 vCPUs (Intel Xeon)"}, {"method": "HSE06+D3", "program": "our DFT code", "qualified_as": {"magnetic order": "undecided"}, "values": {"magnetic order": "ferromagnetic", "net spin moment": 1.0, "spin moment of Cu": 0.82}, "volume_above_measured_percent": -3.2, "vCPU_hours": 6.8, "longest_run": "Our DFT code, HSE06+D3 single point (42 atoms, 18 k-points, spin-polarised): 6.6 min on 16 vCPUs (Intel Xeon)"}, {"method": "HSEsol", "program": "our DFT code", "qualified_as": {"magnetic order": "undecided"}, "values": {"magnetic order": "ferromagnetic", "net spin moment": 1.0, "spin moment of Cu": 0.8}, "volume_above_measured_percent": -3.5, "vCPU_hours": 28, "longest_run": "Our DFT code, HSEsol relaxation (42 atoms, 18 k-points, spin-polarised, 11 steps): 41 min on 16 vCPUs (AMD EPYC)"}, {"method": "PBE0", "program": "our DFT code", "qualified_as": {"magnetic order": "undecided"}, "values": {"magnetic order": "ferromagnetic", "net spin moment": 1.0, "spin moment of Cu": 0.82}, "volume_above_measured_percent": 1.4, "vCPU_hours": 5.5, "longest_run": "Our DFT code, PBE0 single point (42 atoms, 18 k-points, spin-polarised): 5.2 min on 16 vCPUs (AMD EPYC)"}, {"method": "r²SCAN0", "program": "our DFT code", "qualified_as": {"magnetic order": "undecided"}, "values": {"magnetic order": "ferromagnetic", "net spin moment": 1.0, "spin moment of Cu": 0.84}, "volume_above_measured_percent": -3.4, "vCPU_hours": 7.9, "longest_run": "Our DFT code, r²SCAN0 single point (42 atoms, 18 k-points, spin-polarised): 9.1 min on 16 vCPUs (Intel Xeon)"}, {"method": "r²SCANh", "program": "our DFT code", "qualified_as": {"magnetic order": "undecided"}, "values": {"magnetic order": "ferromagnetic", "net spin moment": 1.0, "spin moment of Cu": 0.8}, "volume_above_measured_percent": -2.9, "vCPU_hours": 5.2, "longest_run": "Our DFT code, r²SCANh relaxation (42 atoms, 18 k-points, spin-polarised, 6 steps): 3.6 min on 16 vCPUs (AMD EPYC)"}]}, "without_a_value": [{"methods": ["r²SCAN in ABINIT"], "why": "It gave no result. It was stopped before it finished."}, {"methods": ["r²SCAN-L in VASP"], "why": "Our set-up doesn't run it."}, {"methods": ["OFR2 in VASP"], "why": "Our set-up doesn't run it."}]}